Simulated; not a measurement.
{"formula": "TiW3", "space_group": "Fm-3m", "property": "dilute substitutional solute", "of": {"solute": "Ga"}, "method": {"name": "r²SCAN supercell, relaxed in a fixed cell and corrected for its strain", "program": "dft", "known_error": "In pure non-magnetic metals, plain r²SCAN missed 22 measured heats of solution by 0.13 eV on average and up to 0.5, 32 changes of volume by 0.6 Å³ and up to 3.8, with transition metals' the worst, and 18 bindings with a vacancy by 0.07 eV and up to 0.2, and all three heats at saturation were 0.3 to 0.7 eV too high; no compound was checked."}, "notes": ["One atom of Ga took the place of one of W or Ti in a supercell of 64 atoms that repeats every 10.9 Å, and the atoms were relaxed in the fixed cell. Each of three unlike sites was calculated.", "No site between the atoms was calculated. Each relaxation kept its starting symmetry, so a lower form with less would have been missed. Zero-point motion and the entropy of vibrations are left out.", "An element's sites are numbered in the order in which the structure lists them.", "The values leave out spin–orbit coupling."], "caution": "The crystal's structure or ground state is in some doubt; see the notes after the results.", "structure": {"cell": {"a": 6.32}, "sites": [["Ti", "4a", 0, 0, 0], ["W", "4b", 0.5, 0.5, 0.5], ["W", "8c", 0.25, 0.25, 0.25]], "relaxed_in": "r²SCAN", "starting_structure": "an ordered model of a disordered alloy, made by putting other elements into a structure from the Materials Project or the Crystallography Open Database and relaxing it with the learned potential PET-OMat"}, "values": {"replaces": "W", "site": ["W", "8c", 0.25, 0.25, 0.25], "heat_of_solution_from_its_element_eV": -0.39, "chemical_potential_of_the_replaced_atom_for_that_heat_from_its_element_eV": -0.11, "heat_of_solution_at_saturation_eV": 1.0, "change_of_volume_Å3_per_solute_atom": -0.5, "strongest_binding_with_a_neighbouring_vacancy_that_is_not_rare_at_that_chemical_potential_eV": 0.36, "that_vacancy_is_of": "W"}, "ground_state": {"method": "r²SCAN", "program": "dft", "energy_above_hull_meV_per_atom": 35, "magnetic_order": "none"}, "notes_on_the_results": {"notes": ["Its heat of solution on W2 is −0.39 eV, counted from α-Ga (space group Cmce), so dissolving it gives off heat. That is for the growth of the host that favours the solute most, with a chemical potential, counted from the element at 0 K, of −0.11 eV for W, in equilibrium with elemental Ti. It would be 0.87 eV on Ti and 1.18 eV on W1, in the growth that favours each. At saturation the heat on W2 is 1.00 eV, with chemical potentials, counted from the elements at 0 K, of −1.38 eV for Ga and −0.11 eV for W, in equilibrium with solid TiW₄ from our own calculations and solid Ti₃Ga from the Materials Project. That heat depends on how stable solid TiW₄ really is, for which only a predicted structure was used. The higher that is, the less dissolves. The host lies 35 meV per atom above its competing phases, which set the chemical potentials. Its own atoms' are on average that much higher, and one element's may be several times that, which would shift the heats.", "Relaxing moves the nearest atoms: 4 Ti by under 0.01 Å on average; 10 W by under 0.01 Å on average. By the cell's stress and the host's bulk modulus, each atom of Ga would shrink the crystal by 0.5 Å³, or 3% of a mean atom's volume. No moment was put on the solute.", "Its binding energy with a vacancy of W2 at 3.16 Å is 0.36 eV, so they attract. There the Ga, which is on W2, moves 0.06 Å away from the empty site. With other neighbours it is 0.63 eV for W1 at 2.74 Å and 0.44 eV for Ti at 2.74 Å. Each is counted from the solute and the vacancy in cells of their own, with every cell corrected for its strain. A lone vacancy takes 3.29 eV on W2, 3.75 eV on Ti and 5.26 eV on W1, in the growth for which the heat of solution is given. A kind that takes over 0.3 eV more than the cheapest is rare, and its binding doesn't count.", "The remaining notes are on the crystal's structure and ground state.", "Another structure of this formula, one built by analogy with a form of TiMo₃, in space group Immm, lies 12 meV per atom below the crystal."]}, "run_times": {"this_property": ["Choice of a supercell: 2 s on 16 vCPUs (Intel Xeon).", "r²SCAN single point, 3 runs (4 atoms, 3,456 k-points): 7 to 8 s each on 4 vCPUs (AMD EPYC), summing to 23 s.", "r²SCAN single point, 18 runs: from 35 s (64 atoms, 3×3×3 k-mesh, spin-polarised) to 4.7 min (63 atoms, 6×6×6 k-mesh) on 16 vCPUs, summing to 30 min.", "r²SCAN relaxation in a fixed cell, 18 runs (3×3×3 k-mesh): from 21 s (64 atoms, 3 steps) to 1.9 min (63 atoms, 6 steps) on 16 vCPUs (AMD EPYC), summing to 15 min.", "Together these used 12 vCPU-hours.", "Its runs, timed or not, include those on the perfect crystal, but not any shared ones behind its elements' energies and its competing phases."]}}